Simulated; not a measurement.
{"property": "binding of a point defect to a dislocation", "host": "GaAs", "host_structure": "zinc-blende", "dislocation": "perfect 60° dislocation", "burgers_vector": "1/2⟨110⟩, 4.01 Å long", "line": "⟨110⟩", "glide_plane": "{111}", "core": "As core", "form": "glide set, with a 5/7 ring and a single period (rings as seen along the line)", "defect": "Sb in place of As", "series": ["Substitutes for As, and its vacancy, at the perfect 60° dislocation (As core) in GaAs, by defect", "Sb in place of As at the dislocations of GaAs, by dislocation"], "definition": "The defect's energy in the perfect crystal less that at its best place found at the core, each over the same cell without it, so that a positive value means attraction. The defect is defined by the atoms added and removed, and may take any shape. The main value has the Fermi level at the middle of each method's own gap, and on each side the charge that HSE06 makes stable there, among those found. The cores' own bands keep their filling.", "cell": "A periodic cell of 576 atoms, 16.0 Å long along the line, has two straight dislocations of opposite sign. Each lies 20 Å from the nearest other, and the cell was strained to cancel its mean stress, except along the line. They were begun undissociated, and the cell is too small for widely split partials. The two cores are chemically unlike, and can carry opposite charges, which shifts each one's electrostatic potential. One dislocation takes the defect.", "method": "Plane-wave PAW DFT in our DFT code, at 0 K, with no vibrations or spin–orbit coupling. Every run has a cutoff of 330 eV (the middle of its fade, and below the program's default for many elements), with our DFT code's larger frozen core for As, and Gaussian smearing of 0.01 eV. r²SCAN relaxed the structures, at its own lattice. The values in HSE06 and a dielectric-dependent r²SCAN hybrid (8.6% exact exchange, which is 1/ε∞ in r²SCAN) are single points on those. Each supercell's energy follows our DFT code's search for lower electronic states, magnetic ones included. The reference is a perfect supercell of 576 atoms with the same length along the line. Forces are under 0.02 eV/Å, at the k-point (¼, ¼, ¼). Charged cells have Kumagai and Oba's correction, with r²SCAN's static permittivity (a mean of 13.7), and the two cells are aligned by the potential at the atoms farthest from the cores. A charge counts only where our own test finds its carriers bound to the defect, and not spread through the cell or along a core. A carrier that only a hybrid's own relaxation would trap is missed.", "search": "At the core the learned potential PET-MAD made 57 relaxations, from unlike sites and from random leaps. At each charge of the main search another learned potential relaxed 37 starts. DFT relaxed 21 structures: the lowest of those and some sites picked for their strain or bonding, and at other charges its own lowest and some with a bond opened. The perfect crystal was searched likewise, with 3 in DFT.", "known_errors": "This kind of calculation missed its small check against measurements. In Si, r²SCAN binds neutral O 44% and neutral B 90% more strongly than measured, and neutral Au 53% more weakly, though measurements average over sites. A weaker check of sites, mostly against images of nitride alloys, passed with 9 of 10: in eight cases in GaN, AlN and diamond (four from one experiment) r²SCAN puts the solute on the observed side of the core, as its size alone would, and in GaN it picks the dislocation that gathers more Al, but not the one that gathers more Mg. Binding energies in other hosts, and the charge levels, are unchecked. In 15 repeats, a cell with 1.8 times the atoms changed r²SCAN's binding by 0.025 eV (3%) on average, and by up to 0.08 eV (20%) for a charged dopant in GaAs. In 5, a longer line changed it by 0.016 eV (1%) on average. In 29 random cases, two searches from different seeds, one twice as wide and neither with exchanges of atoms, gave main values within 0.05 eV in 25. For a vacancy and an interstitial in SiC they differed by 0.6 and 0.7 eV (19 and 66%). In 6 cases the energy at some charge differed by over 0.1 eV, so the other charges and the levels are less sure. On 67 bindings in 14 semiconductors, r²SCAN in VASP differed by 0.024 eV (2%) on average, and at most by 0.18 eV (43%), for Cu in InP. That leaves out five in which VASP ended in another spin state, and those in which it gave no value. In 58 tests of r²SCAN, PBEsol and RPBE on small cells, these settings gave forces within 0.5% of those at 600 eV with the default cores.", "charge": {"at_the_core": 0, "in_the_perfect_crystal": 0}, "binding_energy_eV": {"r²SCAN": 0.38, "HSE06": 0.38, "dielectric-dependent r²SCAN hybrid": 0.39}, "agreement": "All find attraction. They span 0.01 eV, or 3% of their mean size.", "by_charge": {"+2": {"r²SCAN at the core": "2 As + 2 Ga at 2.55–2.72 Å, 0.0 μB, but not stable while the clean core is neutral, so the core itself may hold these carriers", "r²SCAN in the perfect crystal": "leaves holes in a band"}, "+1": {"r²SCAN at the core": "2 As + 2 Ga at 2.57–2.74 Å, 1.0 μB, but not stable while the clean core is neutral, so the core itself may hold these carriers", "r²SCAN in the perfect crystal": "not calculated"}, "0": {"r²SCAN at the core": "4 Ga at 2.62–2.74 Å, 0.0 μB", "r²SCAN in the perfect crystal": "4 Ga at 2.59 Å, 0.0 μB", "binding_eV": {"r²SCAN": 0.38, "HSE06": 0.38}}, "−2": {"r²SCAN at the core": "leaves electrons in a band", "r²SCAN in the perfect crystal": "leaves electrons in a band"}}, "charge_levels": {"about": "Transitions between the charges that count, in eV above the perfect crystal's valence edge, so with no shallow, hydrogen-like ones. HSE06 has only the charges that r²SCAN makes stable in or near its gap, at the core or in the crystal. The core's are given only within the window in which the clean core stays neutral, as judged by the clean array's bands and by opening or forming a bond to trap two carriers, with like trials of one. Here it's narrowed by a deeper trap, which separate runs found by relaxing a guest's charged form without the guest.", "r²SCAN": {"crystal's_gap": 0.96, "in_the_perfect_crystal": "none found", "window": [0.16, 0.72], "at_the_core": "none found", "binding_eV_with_the_Fermi_level_at_the_window's_ends": [0.44, 0.38]}, "HSE06": {"crystal's_gap": 1.36, "in_the_perfect_crystal": "none found", "window": [0.39, 1.08], "at_the_core": "none found", "binding_eV_with_the_Fermi_level_at_the_window's_ends": [0.43, 0.38]}}, "by_place": {"about": "r²SCAN's binding at each unlike place that it relaxed, with the charge 0 there and in the perfect crystal.", "columns": ["x from the core's middle (Å)", "y", "the clean site's volume (% over the crystal's)", "nearest atoms", "binding (eV)"], "rows": [[-1.7, 3.0, 9.4, "4 Ga at 2.62–2.74 Å", 0.38], [2.1, 3.0, 7.4, "4 Ga at 2.61–2.67 Å", 0.3], [0.6, -0.2, 8.7, "2 Ga + 1 As at 2.54–2.63 Å", 0.14], [-1.5, -0.4, -3.2, "3 Ga + 1 As at 2.57–2.61 Å", 0.11], [10.1, 9.8, 0.2, "4 Ga at 2.59–2.60 Å", 0.01, "between the dislocations"], [-1.1, -3.7, -7.4, "4 Ga at 2.52–2.59 Å", -0.39], [0.7, -0.6, 8.7, "2 Ga + 2 As at 2.58–2.73 Å", -0.51]]}, "structures_in_r²SCAN": {"about": "Of the main states. Atoms are given in Å from the guest, with z along the line, and at the core y normal to {111}. The crystal's nearest neighbours are 2.45 Å apart. A Löwdin charge depends on its basis, and suits only a comparison of the two places.", "clean_core": {"period_ang": 4.01, "in_8.02_ang_of_line": {"rings_of_3_4_5_or_7_atoms": {"5": 2, "7": 6}, "atoms_without_their_four_usual_neighbours": {"As bonded to 1 As and 2 Ga": 2, "As bonded to 1 As and 3 Ga": 2}}, "shortest_and_longest_bonds_ang": {"Ga–As": [2.38, 2.63], "As–As": [2.46, 2.46]}, "least_and_greatest_bond_angle_deg": [83, 137]}, "at_the_core": {"ang_from_the_core's_middle": 3.5, "side": "away from the extra half-plane (stretched)", "clean_site's_Voronoi_volume_percent_over_the_crystal's": 9.4, "clean_site's_neighbours": {"Ga": 4}, "electron's_potential_energy_at_the_clean_site_over_the_far_atoms'_eV": -0.09, "nearest_atoms": "4 Ga at 2.62–2.74 Å", "ang_off_its_site": 0.05, "host_atoms_that_moved_over_0.3_bonds": 0, "Lowdin_charge_e": 0.21, "moment_added_to_the_cell_muB": 0.0, "atoms": ["Sb 0.00 0.00 0.00", "Ga -1.26 0.93 2.09", "Ga -1.26 0.94 -2.10", "Ga -0.79 -2.53 -0.08", "Ga 2.63 0.77 0.15", "As 0.17 -3.49 1.97", "As -0.05 0.02 -4.04", "As -0.05 0.02 4.04", "As 0.19 -3.50 -2.07", "As -1.11 3.42 -2.00", "As 2.26 -3.36 -0.75", "As 2.48 3.30 0.12", "As -1.11 3.41 2.05", "As -3.69 0.14 1.99", "As -3.69 0.14 -2.05", "As 3.85 -0.01 -1.85"]}, "in_the_perfect_crystal": {"nearest_atoms": "4 Ga at 2.59 Å", "ang_off_its_site": 0.0, "host_atoms_that_moved_over_0.3_bonds": 0, "Lowdin_charge_e": 0.22, "moment_added_to_the_cell_muB": 0.0, "relaxation_volume_from_the_cell's_pressure_ang3": 11.3, "atoms": ["Sb 0.00 0.00 0.00", "Ga -1.22 0.86 -2.11", "Ga -1.22 0.86 2.11", "Ga 0.00 -2.59 0.00", "Ga 2.44 0.86 0.00", "As 0.00 0.00 -4.04", "As 0.00 0.00 4.04", "As 3.51 0.00 -2.02", "As 1.17 -3.31 -2.02", "As 3.51 0.00 2.02", "As 1.17 -3.31 2.02", "As 2.34 3.31 0.00", "As -2.34 -3.31 0.00", "As -3.51 0.00 -2.02", "As -1.17 3.31 -2.02", "As -1.17 3.31 2.03", "As -3.51 0.00 2.03"]}}, "run_times": ["r²SCAN relaxation of the host alone in the dipole's cell, with a search for lower electronic states, in our DFT code (576 atoms): 45 s on one H200.", "a search of a defect's sites and shapes, with the learned potential PET-MAD, 2 runs (576 atoms): 132 to 217 s each on 16 vCPUs (AMD EPYC).", "r²SCAN relaxation of the defect in the dipole's cell, with a search for lower electronic states, in our DFT code, 21 runs (576 atoms): 48 to 125 s each on one H100.", "relaxations with a learned potential, and not DFT, 7 runs (576 atoms): 4 to 7 s each on one shared H100.", "HSE06 single point of the defect in the dipole's cell, with a search for lower electronic states, in our DFT code, 2 runs (576 atoms): 101 s each on one H100.", "HSE06 single point of the host alone in the dipole's cell, with a search for lower electronic states, in our DFT code (576 atoms): 92 s on one H200.", "r²SCAN relaxation of carriers that the clean core traps, in the dipole's cell, with a search for lower electronic states, in our DFT code (576 atoms): 54 s on one H200.", "r²SCAN relaxation of carriers that the clean core traps, in the dipole's cell, with a search for lower electronic states, in our DFT code, 7 runs (576 atoms): 51 to 119 s each on one H100.", "dielectric-dependent r²SCAN hybrid single point of the defect in the dipole's cell, with a search for lower electronic states, in our DFT code (576 atoms): 129 s on one H100.", "dielectric-dependent r²SCAN hybrid single point of the host alone in the dipole's cell, with a search for lower electronic states, in our DFT code (576 atoms): 111 s on one H200.", "r²SCAN relaxation of the host alone in the perfect supercell, with a search for lower electronic states, in our DFT code (576 atoms): 41 s on one H100.", "r²SCAN relaxation of the defect in the perfect supercell, with a search for lower electronic states, in our DFT code, 3 runs (576 atoms): 44 to 60 s each on one H100.", "HSE06 single point of the defect in the perfect supercell, with a search for lower electronic states, in our DFT code (576 atoms): 100 s on one H100.", "HSE06 single point of the host alone in the perfect supercell, with a search for lower electronic states, in our DFT code (576 atoms): 87 s on one H200.", "dielectric-dependent r²SCAN hybrid single point of the defect in the perfect supercell, with a search for lower electronic states, in our DFT code (576 atoms): 124 s on one H100.", "dielectric-dependent r²SCAN hybrid single point of the host alone in the perfect supercell, with a search for lower electronic states, in our DFT code (576 atoms): 114 s on one H200."]}